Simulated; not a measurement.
{"formula": "YBr3", "space_group": "R-3", "property": "electric field gradients and quadrupole couplings", "method": {"name": "r²SCAN+rVV10", "program": "dft", "known_error": "In our tests on 74 crystals, 83 quadrupole couplings of various elements lay typically 10% from the measured ones, and within 25% four times in five, though small ones can be far off."}, "notes": ["The gradients are for atoms at rest. Vzz is the tensor's principal value of largest size. A coupling is the size of eQVzz/h, for the isotope's tabulated quadrupole moment Q (Stone, IAEA, INDC(NDS)-0833, 2021).", "The remaining notes are on the crystal's structure and ground state.", "The gap of a halide in r²SCAN+rVV10 is typically 25 to 35% too narrow, by our tests."], "values": {"sites": {"Y": {"Vzz_1e21_V_per_m2": 0.58, "asymmetry": 0.0}, "Br": {"Vzz_1e21_V_per_m2": -9.85, "asymmetry": 0.17, "Vzz_axis": "at 88° to its shortest bond (to Y)", "isotope": "79Br", "quadrupole_coupling_size_MHz": 73.5, "highest_NQR_line_MHz": 36.9}}}, "structure": {"cell": {"a": 7.064, "c": 18.998}, "sites": [["Y", "6c", 0, 0, 0.1663], ["Br", "18f", 0.0009, 0.3501, 0.4163]], "relaxed_in": "r²SCAN+rVV10", "starting_structure": "a calculated one from the Materials Cloud three-dimensional crystals database, as copied in the data set Massive Atomic Diversity"}, "ground_state": {"method": "r²SCAN+rVV10", "program": "dft", "energy_above_hull_meV_per_atom": 0, "magnetic_order": "none"}, "notes_on_the_results": {"notes": ["By Löwdin's projections, Br's p orbital along the axis of Vzz holds 1.86 electrons, and the two across it 1.77 each on average. These counts move charge from anions to cations, so they compare only between sites with like neighbours, and to about 0.03 electron. In our tests an imbalance of under 0.2 electron followed the gradient poorly."]}, "run_times": {"this_property": ["r²SCAN+rVV10 single point with electric field gradients (8 atoms, 162 k-points): 15 s on 4 vCPUs (AMD EPYC).", "r²SCAN+rVV10 single point (8 atoms, 162 k-points): 17 s on 4 vCPUs (AMD EPYC).", "Together these used 2.1 vCPU-minutes."]}}